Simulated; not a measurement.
{"formula": "Mn2ZrGe4O12", "space_group": "P4/nbm", "property": "lattice thermal conductivity", "of": {"temperature_K": 300}, "method": {"name": "the phonons' Boltzmann equation with three-phonon, four-phonon and isotope scattering but none by spins, and wave-like tunnelling between branches, on forces from r²SCAN+U", "program": "The DFT code, phono3py 4.13 and FourPhonon 1.3, with our own scripts for the force constants", "known_error": "In our test of r²SCAN near 300 K on 44 crystals that are bonded in three dimensions, it lay typically 13% above single crystals' measured values and 50% above polycrystals', and one in ten was off by a factor of 2. None of those was a metal or a magnet, or held hydrogen."}, "notes": ["The crystal is taken as perfectly ordered, and any mixing of its elements on one kind of site, as in a solid solution, would usually lower the conductivity, and greatly if their masses differ widely.", "The conductivity is a mean over directions, for the perfect lattice as it is at 0 K, whether or not that survives to this temperature.", "The force constants were fitted to the forces in 38 randomly displaced supercells, with Born charges found by perturbation theory with PBEsol+U, on the crystal as relaxed in that, with a U of 3.9 eV on Mn.", "The forces are those of the antiferromagnetic state that was calculated, at 0 K. Heat that the spins carry is left out, and so is their scattering of phonons. That scattering would lower the lattice's part, above all where the spins are disordered. In our test at 300 K, MnF₂, MnO and MnTe, and NiO and Fe₂O₃ with a U, came out at 0.7 to 1.4 times their measured conductivities, but Cr₂O₃ at 3.4 times.", "The strongest bonds set the cubic forces' share, which says little of a loosely held atom.", "The carriers' medians are weighted by the heat that each mode carries, and that of the free path needn't be the product of the other two. These medians follow whichever modes still carry the heat, so more scattering can raise them.", "Branches are counted from the lowest at each wavevector.", "The phonons' mesh has 225 wavevectors, and a listed mode's share of the heat is that of all its equivalent wavevectors together. The modes nearest Γ also stand for the longer waves that the mesh misses, so their shares, and those of the lowest frequencies, depend on the mesh.", "Tunnelling between branches is in the conductivity, and is left out of the shares of the heat and of the medians.", "An element's sites are numbered in the order in which the structure lists them.", "The heat capacity and the diffusivity too are the vibrations' alone.", "Wavevectors q are in the reciprocal axes of the conventional cell.", "The remaining notes are on the crystal's structure and ground state.", "In our tests on oxides of divalent Mn or Ni, the gap in r²SCAN with a U was mostly too narrow, by up to 1.8 eV.", "r²SCAN+U can choose the wrong magnetic order, or give one to a crystal that really has none."], "structure": {"origin_choice": 2, "cell": {"a": 9.684, "c": 4.866}, "sites": [["Mn", "4e", 0, 0, 0], ["Zr", "2a", 0.25, 0.25, 0], ["Ge", "8l", 0.5165, 0.25, 0.5], ["O", "8m", 0.1264, 0.8736, 0.3361], ["O", "16n", 0.073, 0.1683, 0.2374]], "relaxed_in": "r²SCAN+U (U = 1.7 eV on Mn)", "starting_structure": "a calculated one from the Open Quantum Materials Database"}, "values": {"conductivity_W_per_m_K": 4.0, "conductivity_by_axis_W_per_m_K": {"a": 3.8, "b": 3.8, "c": 4.5}, "isotopically_pure_conductivity_W_per_m_K": 4.1, "conductivity_in_100_nm_grains_W_per_m_K": 2.8, "conductivity_by_axis_within_one_100_nm_grain_W_per_m_K": {"a": 2.6, "b": 2.6, "c": 3.4}, "frequency_below_which_heat_is_carried_in_100_nm_grains_cm-1": {"50%": 75, "90%": 286}, "percent_of_heat_by_the_lowest_three_branches_in_100_nm_grains": 54, "lattice_thermal_diffusivity_mm2_per_s": 1.6, "isochoric_heat_capacity_MJ_per_m3_K": 2.53, "heat_carriers": {"median_free_path_nm": 35, "median_speed_km_per_s": 3.2, "median_lifetime_ps": 8.6, "percent_of_heat_capacity_that_carries_half_the_heat": 0.37}, "frequency_below_which_heat_is_carried_cm-1": {"50%": 57, "90%": 225}, "percent_of_heat_by_frequency_cm-1": {"0 to 50": 39, "50 to 100": 33, "100 to 150": 10, "150 to 200": 5, "200 to 250": 4, "250 to 300": 3, "300 to 350": 2, "over 350": 4}, "percent_of_heat_by_branch": {"1": 26, "2": 15, "3": 29, "4": 1, "5": 1, "6": 1, "7 to 114": 28}, "modes_that_carry_the_most_heat": [{"branch": 3, "at": "q = (1/5, 0, 0)", "equivalent_wavevectors": 4, "frequency_cm-1": 45, "speed_km_per_s": 6.4, "lifetime_ps": 39, "percent_of_heat": 13.5}, {"branch": 1, "at": "q = (1/5, 0, 1/9)", "equivalent_wavevectors": 8, "frequency_cm-1": 36, "speed_km_per_s": 3.2, "lifetime_ps": 40, "percent_of_heat": 6.5}, {"branch": 3, "at": "q = (1/5, 0, 1/9)", "equivalent_wavevectors": 8, "frequency_cm-1": 67, "speed_km_per_s": 6.1, "lifetime_ps": 8.6, "percent_of_heat": 4.9}, {"branch": 3, "at": "q = (0, 0, 1/9)", "equivalent_wavevectors": 2, "frequency_cm-1": 51, "speed_km_per_s": 6.4, "lifetime_ps": 24, "percent_of_heat": 4.8}, {"branch": 1, "at": "q = (1/5, 1/5, 0)", "equivalent_wavevectors": 4, "frequency_cm-1": 32, "speed_km_per_s": 3.2, "lifetime_ps": 64, "percent_of_heat": 4.7}, {"branch": 1, "at": "q = (1/5, 1/5, 1/9)", "equivalent_wavevectors": 8, "frequency_cm-1": 42, "speed_km_per_s": 3.3, "lifetime_ps": 18, "percent_of_heat": 2.6}, {"branch": 1, "at": "q = (2/5, 1/5, 1/9)", "equivalent_wavevectors": 16, "frequency_cm-1": 58, "speed_km_per_s": 3.1, "lifetime_ps": 10, "percent_of_heat": 2.3}, {"branch": 3, "at": "q = (1/5, 1/5, 0)", "equivalent_wavevectors": 4, "frequency_cm-1": 64, "speed_km_per_s": 6.0, "lifetime_ps": 7.8, "percent_of_heat": 2.1}], "heat_capacity_weighted_anharmonic_linewidth_percent_of_frequency": 2.2, "cubic_forces_at_classical_thermal_displacements_percent_of_harmonic": 14, "four_phonon_percent_of_heat_carrying_phonons_scattering": 6, "tunnelling_percent_of_conductivity": 16}, "ground_state": {"method": "r²SCAN+U", "program": "dft", "energy_above_hull_meV_per_atom": 0, "magnetic_order": "antiferromagnetic"}, "notes_on_the_results": {"notes": ["The conductivity would be 6% higher without four-phonon scattering, and unchanged in the relaxation-time approximation.", "Our own correction for the longest sound waves, which phono3py's mesh samples poorly, gives 16% of the conductivity.", "The grains' walls are taken to scatter every phonon. The conductivity in grains includes 0.65 W/(m K) of tunnelling, which was calculated again with the walls' scattering added to the modes' widths. The values by axis within one grain include tunnelling.", "Tunnelling isn't calculated again for the mean values without four-phonon scattering and with one isotope of each element, but is held at 0.65 W/(m K).", "By the fitted force constants, the lowest optical mode at Γ is 86 cm⁻¹, moving the atoms mostly perpendicular to c, with 90% of its kinetic energy on Mn; and the lowest mode of the waves that double the cell, at X, is 56 cm⁻¹, with 47% of its kinetic energy on Ge, 26% on O (17% on O2), 15% on Mn and 13% on Zr. A mode can be low because its atoms are heavy, so these shares needn't show which atom is held most loosely.", "A separate calculation of its harmonic spectrum, by frozen waves, found no imaginary mode at its own wavevectors."]}, "run_times": {"this_property": ["Drawing of randomly displaced supercells: 3 s on 4 vCPUs (AMD EPYC).", "r²SCAN+U single point, 42 runs (spin-polarised): from 19 s (114 atoms, 4 k-points) to 97 s (190 atoms, 4 k-points) on 16 vCPUs (AMD EPYC), summing to 36 min.", "PBEsol+U single point (38 atoms, 24 k-points, spin-polarised): 33 s on 4 vCPUs (AMD EPYC).", "PBEsol+U single point (38 atoms, 80 k-points, spin-polarised): 24 s on 16 vCPUs (AMD EPYC).", "PBEsol+U relaxation (38 atoms, 24 k-points, spin-polarised, 5 steps): 20 s on 16 vCPUs (AMD EPYC).", "PBEsol+U single point with band energies, 2 runs (38 atoms, 80 k-points, spin-polarised): 32 s (bands at 25 k-points) and 42 s (bands at 50 k-points) on 16 vCPUs (AMD EPYC).", "PBEsol+U DFPT permittivity and Born charges with their ground state (38 atoms, 32 k-points, further k-points of its own for the field's response, spin-polarised): 3.4 min on 16 vCPUs (AMD EPYC).", "phono3py and FourPhonon, phonon Boltzmann transport with three-phonon scattering and randomly sampled four-phonon processes, after a fit of force constants to given forces (38 atoms, 225 three-phonon q-points): 8.0 min on 16 vCPUs (AMD EPYC).", "Together these used 13 vCPU-hours."]}}